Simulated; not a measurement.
{"material": "amorphous Si₄₃Se₅₇", "nominal_atomic_percent": {"Se": 57.0, "Si": 43.0}, "how_its_cells_were_made": "A learned potential (a NEP) cooled 6 melts of about 100 atoms (starting temperature 1200 K) at 0.7 K/ps, under 0.3 GPa, and another, PET-MAD, annealed them. VASP, in r²SCAN+rVV10 without spin, then relaxed each glass's atoms and volume at 0 K. The melts were cooled under a load, which was chosen to bring six trial glasses near their measured densities. So fast a quench leaves more disorder than a real glass has, and the composition may really crystallise or unmix.", "cell": "Number 3 of 6. One cell's values scatter about the glass's.", "atoms_in_the_cell": {"Se": 57, "Si": 43}, "structure": {"method": "A learned potential's quench, last relaxed in r²SCAN+rVV10 by our DFT code.", "cubic_cell_side_angstrom": 14.402, "positions_angstrom": {"Se": [[3.95, 5.17, 9.97], [12.52, 9.6, 7.05], [2.12, 0.55, 4.15], [9.79, 4.98, 2.93], [7.59, 11.57, 9.31], [7.85, 1.23, 11.52], [6.4, 3.46, 7.55], [7.31, 14.39, 7.57], [6.5, 13.05, 13.97], [8.18, 2.26, 0.73], [0.83, 12.94, 1.5], [1.1, 11.71, 6.01], [11.35, 8.21, 2.88], [12.94, 14.34, 5.25], [6.82, 9.6, 1.35], [6.28, 6.58, 5.65], [13.35, 12.6, 8.78], [3.52, 1.17, 7.13], [4.42, 11.88, 7.02], [12.28, 5.63, 0.09], [4.29, 1.52, 11.02], [0.89, 2.93, 14.32], [1.22, 9.84, 9.39], [12.14, 13.05, 0.14], [8.49, 5.13, 10.15], [5.96, 1.38, 4.43], [9.18, 7.26, 0.04], [2.73, 13.01, 9.72], [0.59, 5.59, 11.7], [13.13, 3.46, 3.19], [0.1, 9.29, 0.95], [11.6, 6.5, 5.8], [3.87, 0.62, 0.75], [2.91, 5.83, 0.23], [11.19, 2.83, 11.64], [0.85, 6.25, 3.51], [3.42, 10.86, 0.33], [3.09, 8.44, 12.0], [9.2, 11.14, 13.76], [0.04, 3.33, 6.37], [14.06, 6.45, 8.4], [6.2, 6.33, 12.85], [11.4, 7.2, 11.23], [0.74, 1.51, 9.36], [0.18, 13.64, 12.2], [7.44, 10.85, 5.62], [5.72, 4.67, 2.53], [10.87, 13.7, 10.97], [2.93, 5.03, 6.66], [8.22, 12.77, 2.61], [9.16, 8.15, 8.16], [3.81, 8.09, 2.78], [8.06, 8.8, 11.41], [12.58, 11.3, 3.22], [5.41, 8.38, 9.0], [12.44, 10.51, 12.05], [10.73, 2.94, 5.74]], "Si": [[4.49, 4.1, 0.73], [1.55, 7.67, 8.75], [9.46, 4.25, 12.07], [0.33, 10.94, 2.54], [0.58, 13.69, 9.98], [10.08, 0.76, 0.34], [2.53, 2.72, 3.52], [7.76, 2.94, 13.04], [10.02, 0.94, 12.36], [4.34, 7.4, 13.58], [5.12, 4.65, 6.07], [1.06, 7.85, 5.17], [1.53, 10.1, 4.41], [9.32, 7.24, 10.27], [10.56, 6.06, 13.04], [11.4, 10.9, 14.08], [14.34, 10.8, 7.75], [12.32, 9.76, 1.53], [5.0, 8.13, 6.76], [2.0, 4.34, 12.92], [2.8, 13.74, 2.32], [13.5, 7.59, 6.49], [2.77, 7.33, 6.76], [12.8, 2.04, 5.28], [8.7, 13.21, 0.35], [4.76, 3.32, 4.14], [11.45, 4.63, 4.43], [10.73, 6.54, 1.52], [5.69, 4.1, 13.12], [0.72, 4.09, 4.35], [5.23, 10.2, 5.69], [2.92, 0.85, 9.31], [6.65, 12.19, 7.33], [2.8, 2.56, 1.19], [2.38, 6.67, 10.7], [4.22, 11.85, 2.29], [3.91, 3.66, 11.66], [3.81, 10.14, 3.84], [7.51, 9.3, 9.27], [4.69, 9.03, 0.88], [6.44, 11.91, 1.53], [5.76, 1.42, 6.71], [12.48, 12.78, 12.29]]}}, "density": {"method": "The volume that VASP's r²SCAN+rVV10 gave after the learned potential's quench.", "known_error": "It was about 4% under the measured density in 32 chalcogenide glasses and films.", "g_per_cm3": 3.17}, "thermal_conductivity": {"method": "Calculated by the harmonic theory of Allen and Feldman, in r²SCAN+rVV10 without spin, by our plane-wave PAW DFT code. That relaxed the cell's atoms again at its volume, to 0.003 eV/Å, and found its force constants by perturbation theory, at 300 eV and Γ. They were interpolated to 4×4×4 wavevectors, with the long-ranged forces of the Born charges. A mode's diffusivity sums its couplings to the others by the heat flux, and we gave that sum's delta function a Gaussian's standard deviation of 0.58 meV, which is four spacings of the lower half of the modes. The modes have Bose–Einstein statistics, and the structure is frozen at every temperature. Anharmonicity, the long free paths of sound waves, any electrons' heat and a film's interfaces are left out.", "known_error": "It usually reads low, and it failed its check on changes. For about 35 chalcogenide glasses and films at room temperature, it gave a median of about 0.75 of the measured value, and 0.6 to 1.15 for eight in ten. Most bulk selenides read about 0.7, as did Ge₂Sb₂Te₅, the best-measured film, while one laboratory's films and two Te-rich glasses mostly read high. It followed the changes among bulk Ge–Ga–Se glasses, but among like tellurides it did worse than assuming none. Other temperatures are unchecked, and many such glasses soften or crystallise below 600 K.", "at_300_k_w_per_m_k": 0.179, "along_x_y_and_z_at_300_k_w_per_m_k": [0.131, 0.219, 0.188], "by_temperature_w_per_m_k": {"100 K": 0.141, "150 K": 0.158, "200 K": 0.168, "250 K": 0.175, "300 K": 0.179, "400 K": 0.184, "500 K": 0.187, "600 K": 0.188}}, "dielectric_response": {"method": "Perturbation theory in r²SCAN+rVV10 by our DFT code, on one shifted k-point, with the ions' part from the harmonic modes at Γ. One soft mode can dominate that part in a cell.", "known_error": "These weren't checked against measurements, and defect levels in a quenched cell's gap can inflate them. In 99 chalcogenide cells the electronic constant was a median 6% above that of a method in VASP, and the static one 9%.", "electronic_dielectric_constant": 5.32, "static_dielectric_constant": 6.74, "mean_born_charges_e": {"Se": -1.22, "Si": 1.61}}, "run_times": ["r²SCAN+rVV10 relaxation, perturbation theory with a field and Allen–Feldman sums in our DFT code (100 atoms): 846 s on 16 vCPUs (AMD EPYC)."]}